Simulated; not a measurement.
{"formula": "CoIr", "space_group": "C2/m", "property": "Mössbauer parameters", "of": {"nucleus": "193Ir"}, "method": {"name": "r²SCAN", "program": "dft", "known_error": "These runs use the DFT code's usual PAW data, as the ground state did."}, "notes": ["The hyperfine field rests on the calculated magnetic order, leaves out its orbital and dipolar parts, which can be as large, and isn't given as a value. It has hardly been tested at this nucleus, and may be several times off.", "Spin–orbit coupling is left out, which can move the gradients at and beside Ir. In our tests it moved some heavy elements' by next to nothing, and Bi's in Bi₂Se₃ by over half.", "The gradients are those of the magnetic state, whose order, uneven filling of the orbitals or slight distortion can give a site a gradient or an asymmetry that the structure's symmetry forbids.", "The remaining notes are on the crystal's structure and ground state.", "r²SCAN puts the magnetic metals Cr, Fe and Co too low in energy beside many of their compounds, so one that has been made can seem unstable, most of all where that element is among its competing phases.", "r²SCAN can give a metal moments that are too large, or that the real one lacks, and can choose the wrong order."], "caution": "The crystal's structure or ground state is in some doubt; see the notes after the results.", "values": {"sites": {"Ir": {"isomer_shift_mm_per_s": 0.7, "quadrupole_splitting_mm_per_s": -1.05, "Vzz_1e21_V_per_m2": -6.52, "asymmetry": 0.54, "Vzz_axis": "along b (towards a neighbouring Ir)", "contact_hyperfine_field_T": null}}}, "structure": {"cell": {"a": 8.678, "b": 2.666, "c": 4.452, "beta": 100.86}, "sites": [["Co", "4i", 0.1263, 0, 0.3802], ["Ir", "4i", 0.3754, 0, 0.1336]], "relaxed_in": "r²SCAN", "starting_structure": "a calculated one from the Alexandria database"}, "ground_state": {"method": "r²SCAN", "program": "dft", "energy_above_hull_meV_per_atom": 59, "magnetic_order": "antiferromagnetic"}, "notes_on_the_results": {"notes": ["The parameters are for atoms at rest. Velocities are for the γ ray of 73 keV. The splitting has the sign of eQVzz, for the ground level's tabulated quadrupole moment Q of +751 mb (Stone, IAEA, INDC(NDS)-0833, 2021).", "At Ir the calculation gives a contact hyperfine field of size 25.4 T.", "By Löwdin's projections in the DFT code, Ir's d orbitals hold 7.98 electrons, and dxy + dx²−y² − (dxz + dyz)/2 − dz² is +0.04, with z along the axis of Vzz. These counts move charge from anions to cations, so they compare only between sites with like neighbours, and to about 0.03 electron. A positive imbalance makes Vzz more positive, but uneven p orbitals, which aren't counted, often outweigh it.", "The isomer shift is against Ir metal, from the density at the nucleus by a straight line that is fitted to the measured shifts of 7 sites. So few sites make the known error itself unsure, and five of them are complex ions, which we calculated in salts of our own choice.", "The remaining notes are on the crystal's structure and ground state.", "Another structure of this formula, one from the Materials Project in space group P-6m2, lies 48 meV per atom below the crystal."]}, "run_times": {"this_property": ["r²SCAN single point with electric field gradients (8 atoms, 4,320 k-points, spin-polarised): 4.4 min on 16 vCPUs (Intel Xeon).", "r²SCAN single point with electric field gradients on a coarser k-mesh as a check (8 atoms, 1,920 k-points, spin-polarised): 2.5 min on 16 vCPUs (Intel Xeon).", "r²SCAN single point (8 atoms, 960 k-points, spin-polarised): 49 s on 16 vCPUs (Intel Xeon).", "Together these used 2.1 vCPU-hours."]}}